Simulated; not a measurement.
{"formula": "HfRhIrAl", "space_group": "F-43m", "property": "relaxed structure and formation energy", "method": {"name": "r²SCAN", "program": "dft", "known_error": "On alloys and other crystals with few anions or none in our tests, it missed measured formation enthalpies by 0.05 eV per atom and volumes by 1.5% on average. Its competing phases and elements may have used any of our builds. Put on one zero, their energies agreed within 0.13 meV per atom in nine of ten, but about one magnetic run in fifty ended in another state."}, "notes": ["A learned potential took the relaxation's first steps, and DFT finished it. No distortion of lower symmetry was looked for, except any that an order of spins or orbitals brings, so the crystal may be unstable against one.", "The values with spin–orbit coupling rest on a further run, with no atom moved and the spins started along c. All the others leave it out.", "The hull is built from a list of measured and predicted phases of these elements, in the same method. Most of those were relaxed by a learned potential and then loosely by DFT, which in a few left the potential's cell as it was.", "In our tests the cohesive energies of 22 transition metals missed by 0.4 eV per atom on average, and a compound carries its elements' errors in proportion.", "The states at the Fermi level are averaged over about 0.1 eV.", "The formation energy is relative to hcp Hf, fcc Rh, fcc Ir and fcc Al.", "Our list of phases has no other structure of this formula, so none was compared."], "caution": "Some of these results are doubtful; see the notes after them.", "structure": {"cell": {"a": 6.282}, "sites": [["Hf", "4a", 0, 0, 0], ["Rh", "4c", 0.25, 0.25, 0.25], ["Ir", "4d", 0.75, 0.75, 0.75], ["Al", "4b", 0.5, 0.5, 0.5]], "relaxed_in": "r²SCAN", "before_relaxation": {"source": "a calculated one from the Alexandria database", "space_group": "F-43m", "cell": {"a": 6.321}, "sites": [["Hf", "4a", 0, 0, 0], ["Rh", "4c", 0.25, 0.25, 0.25], ["Ir", "4d", 0.75, 0.75, 0.75], ["Al", "4b", 0.5, 0.5, 0.5]]}}, "values": {"formation_energy_eV_per_atom": -1.061, "energy_above_hull_meV_per_atom": 49, "cohesive_energy_eV_per_atom": 6.69, "band_gap_eV": 0.0, "states_at_fermi_level_per_eV_per_atom": 0.65, "unenhanced_sommerfeld_coefficient_mJ_per_K2_per_mol_of_atoms": 1.54, "density_g_per_cm3": 13.41, "volume_Å3_per_atom": 15.5, "magnetic_order": "ferromagnetic", "kind_of_order_is_decided_in_this_method": false, "net_moment_μB_per_formula_unit": 0.36, "formation_energy_with_spin_orbit_eV_per_atom": -1.058, "band_gap_with_spin_orbit_eV": 0.0, "states_at_fermi_level_with_spin_orbit_per_eV_per_atom": 0.64, "dimensions_of_bonding": 3, "is_polar": false, "nearest_neighbours_Å": {"Hf–Ir": 2.72, "Hf–Rh": 2.72, "Rh–Al": 2.72}, "neighbours": {"Hf": "4 Rh at 2.72 Å, 4 Ir at 2.72 Å and 6 Al at 3.14 Å", "Rh": "4 Hf at 2.72 Å, 4 Al at 2.72 Å and 6 Ir at 3.14 Å", "Ir": "4 Hf at 2.72 Å, 4 Al at 2.72 Å and 6 Rh at 3.14 Å", "Al": "4 Rh at 2.72 Å, 4 Ir at 2.72 Å and 6 Hf at 3.14 Å"}, "lowest_mixture_of_other_formulas": [{"formula": "RhAl", "space_group": "Pm-3m", "share_of_atoms": 0.5, "formation_energy_eV_per_atom": -1.167, "structure_is_from": "the Materials Project"}, {"formula": "HfIr", "space_group": "Cmcm", "share_of_atoms": 0.5, "formation_energy_eV_per_atom": -1.053, "structure_is_by_analogy": true}], "energy_above_that_mixture_meV_per_atom": 49}, "notes_on_the_results": {"notes": ["The magnetic order is undecided, since the lowest states are too close to rank with confidence. DFT often gives a metal weak moments that the real one lacks, so this one's may not be real."]}, "run_times": {"relaxation_and_ground_state": ["The learned potential PET-MAD, first guess at the structure, which DFT may not use (4 atoms): 11 s on 4 vCPUs (AMD EPYC).", "r²SCAN single point, 13 runs: from 5 s (4 atoms, 8×8×8 k-mesh, light settings) to 21 s (8 atoms, 256 k-points, spin-polarised, light settings) on 4 vCPUs (Intel Xeon), summing to 2.2 min.", "r²SCAN single point, 4 runs (8 atoms, 1,728 k-points, spin-polarised): 28 to 49 s each on 16 vCPUs (AMD EPYC), summing to 2.5 min.", "r²SCAN relaxation, 3 runs (4 atoms): from 13 s (3,456 k-points, 2 steps) to 22 s (9×9×9 k-mesh, 5 steps) on 4 vCPUs (Intel Xeon), summing to 52 s.", "r²SCAN relaxation, 4 runs (4 atoms, spin-polarised): from 7 s to 13 s (both of those: 3,456 k-points, 4 steps) on 16 vCPUs, summing to 39 s.", "r²SCAN single point (8 atoms, 256 k-points, spin-polarised, light settings): 33 s on 4 vCPUs (Intel Xeon).", "r²SCAN single point (16 atoms, 128 k-points, spin-polarised, light settings): 45 s on 16 vCPUs (AMD EPYC).", "r²SCAN single point with band energies (4 atoms, 3,456 k-points, bands at 132 k-points, spin-polarised): 44 s on 4 vCPUs (Intel Xeon).", "r²SCAN single point with density of states (4 atoms, 13×13×13 k-mesh, spin-polarised): 27 s on 4 vCPUs (Intel Xeon).", "r²SCAN+SOC single point with density of states (4 atoms, 13×13×13 k-mesh): 41 s on 16 vCPUs (AMD EPYC).", "Together these used 94 vCPU-minutes."]}}